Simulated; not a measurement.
{"material": "amorphous La₅₉Ti₂₈Al₈Hf₅ oxide", "nominal_atomic_percent": {"Al": 3.0, "Hf": 1.88, "La": 22.14, "O": 62.48, "Ti": 10.51}, "how_its_cells_were_made": "The learned potential PET-MAD-S 1.6 cooled 6 melts of about 102 atoms (starting temperature 3600 to 4200 K) at 79 to 92 K/ps, with its pressure corrected to DFT's, to 45% of their starting temperature, and then to 300 K in a few ps. VASP, in r²SCAN+rVV10 without spin, then relaxed each glass's atoms and volume at 0 K. Springs kept the hot anions from pairing. So fast a quench leaves more disorder than a real glass has, and the composition may really crystallise or unmix.", "cells": 6, "density": {"method": "The volume that VASP's r²SCAN+rVV10 gave after the learned potential's quench.", "known_error": "It was 4% from the measured density (root mean square) in 45 oxide glasses and dense films.", "g_per_cm3": 5.7}, "thermal_conductivity": {"method": "Calculated by the harmonic theory of Allen and Feldman, in r²SCAN+rVV10 without spin, by our plane-wave PAW DFT code. That relaxed each cell's atoms again at its volume, to 0.003 eV/Å, and found its force constants by perturbation theory, at 500 eV and Γ. They were interpolated to 4×4×4 wavevectors, with the long-ranged forces of the Born charges. A mode's diffusivity sums its couplings to the others by the heat flux, and we gave that sum's delta function a Gaussian's standard deviation of 0.92 to 1 meV, which is four spacings of the lower half of the modes. The modes have Bose–Einstein statistics, and the structure is frozen at every temperature. Anharmonicity, the long free paths of sound waves, any electrons' heat and a film's interfaces are left out.", "known_error": "It usually reads low, and it failed its check on films. For about 55 bulk oxide glasses at room temperature, it gave a median 0.8 of the measured value, and 0.65 to 1.1 for eight in ten. About a quarter of those were measured as diffusivities, which we multiplied by our own heat capacities. For 19 oxide and nitride films the median was 0.8 too, but that range was 0.5 to 1.6, and it predicted the changes between one laboratory's films no better than assuming none. In–Zn and In–Ga–Zn oxides read 0.45 to 0.75, and no oxide of Hf or Zr could be checked. Other temperatures are nearly unchecked, and the cold values can be much lower still, as Si₃N₄'s was at 100 K.", "numerical_tests": "In tests on three to fourteen oxide cells each, other k-points, a higher cutoff or HSE06 moved the value at 300 K by under 2%. Twice the atoms moved Al₂O₃'s by 2%, and SiO₂'s by −1 ± 8%. VASP's force constants, with our own sum, agreed within 3% in two cells.", "cautions": ["Some of these results are doubtful; see the notes after them."], "at_300_k_w_per_m_k": 0.769, "its_standard_error_over_the_cells": 0.02, "by_cell_at_300_k_w_per_m_k": {"1": 0.809, "2": 0.733, "3": 0.786, "4": 0.81, "5": 0.788, "6": 0.686}, "thermal_diffusivity_at_300_k_mm2_per_s": 0.342, "by_temperature_w_per_m_k": {"100 K": 0.406, "150 K": 0.549, "200 K": 0.65, "250 K": 0.72, "300 K": 0.769, "400 K": 0.828, "500 K": 0.86, "600 K": 0.88}, "notes_on_the_results": {"cautions": ["In cells 1, 2 and 6, some interpolated modes away from Γ are imaginary, and are left out."]}}, "minimum_thermal_conductivity": {"method": "Cahill and Pohl's formula, for comparison, with the speeds of sound from Voigt's averages of VASP's r²SCAN+rVV10 elastic constants. For those a learned potential proposed how the ions follow a strain.", "known_error": "For about 75 oxides and nitrides, the value at 300 K was a median 1.0 times the measured one, and 0.7 to 1.6 for eight in ten. Such cells' Young's moduli average about a fifth under the measured ones, so the speeds are probably a tenth low.", "longitudinal_and_transverse_speeds_km_per_s": [4.84, 2.45], "at_300_k_w_per_m_k": 0.83, "at_high_temperature_w_per_m_k": 0.91}, "thermodynamics": {"method": "Our harmonic sums over the same r²SCAN+rVV10 modes of our DFT code, at constant volume.", "known_error": "They weren't checked against measurements. They leave out anharmonicity, expansion, the glass transition and the configurational entropy.", "heat_capacity_j_per_g_k": {"100 K": 0.181, "150 K": 0.262, "200 K": 0.321, "250 K": 0.363, "300 K": 0.393, "400 K": 0.431, "500 K": 0.452, "600 K": 0.465}, "vibrational_entropy_at_300_k_j_per_k_and_mole_of_atoms": 22.4, "zero_point_energy_mev_per_atom": 61.3}, "vibrations": {"method": "Our sums over the same harmonic r²SCAN+rVV10 modes and Allen–Feldman diffusivities of our DFT code, with the cells pooled. A participation ratio is 1 where all atoms share a mode's energy equally.", "known_error": "They weren't checked against measurements. In four cells of various glasses, VASP's wavenumbers agreed within about 5 cm⁻¹ (root mean square). So small a cell describes the lowest band poorly, and overstates a localised mode's participation ratio.", "columns": ["per cent of the modes", "their mean diffusivity in mm²/s", "per cent of the conductivity at 300 K", "their mean participation ratio at Γ", "per cent of the infrared intensity at Γ, by the Born charges of every cell"], "by_wavenumber_per_cm": {"0 to 50": [2.4, 0.795, 7.1, 0.18, 0.2], "50 to 100": [9.6, 0.478, 16.7, 0.23, 1.4], "100 to 150": [11.0, 0.382, 15.1, 0.28, 4.1], "150 to 200": [9.8, 0.306, 10.4, 0.4, 8.2], "200 to 250": [9.5, 0.278, 8.9, 0.43, 10.1], "250 to 300": [8.9, 0.282, 8.1, 0.4, 9.4], "300 to 350": [8.5, 0.311, 8.0, 0.36, 11.1], "350 to 400": [7.7, 0.317, 7.0, 0.36, 10.7], "400 to 450": [6.5, 0.309, 5.3, 0.34, 7.9], "450 to 500": [5.3, 0.313, 4.1, 0.31, 5.3], "500 to 550": [4.4, 0.302, 3.0, 0.28, 5.7], "550 to 600": [3.3, 0.299, 2.0, 0.24, 5.4], "600 to 650": [2.8, 0.289, 1.5, 0.21, 6.5], "650 to 700": [3.0, 0.237, 1.2, 0.18, 5.0], "700 to 750": [2.8, 0.219, 0.9, 0.16, 3.7], "750 to 800": [2.5, 0.166, 0.6, 0.11, 2.6], "800 to 850": [1.5, 0.1, 0.2, 0.06, 1.8], "850 to 900": [0.5, 0.086, 0.0, 0.03, 0.7]}}, "dielectric_response": {"method": "Perturbation theory in r²SCAN+rVV10 by our DFT code, on a shifted 2×2×2 mesh, with the ions' part from the harmonic modes at Γ. One soft mode can dominate that part in a cell, so these are medians over every cell.", "known_error": "These weren't themselves checked against measurements. In 356 oxide cells both constants were a median 2% above those of a method in VASP, whose static constant erred by about 25% against measured oxides. That one was 1.6 to 1.8 times too high for five of nine films with much La or Zr, and only 0.4 to 0.6 of the four highest measured constants, those of Nb₂O₅, SrTa₂O₆, LaLuO₃ and a bismuth borate.", "electronic_dielectric_constant": 4.37, "static_dielectric_constant": 23.8, "mean_born_charges_e": {"Al": 2.76, "Hf": 4.82, "La": 4.21, "O": -2.52, "Ti": 4.4}}, "run_times": ["r²SCAN+rVV10 relaxation, perturbation theory with a field and Allen–Feldman sums in our DFT code, 6 runs (96 to 104 atoms): 554 to 832 s each on 16 vCPUs (AMD EPYC)."]}